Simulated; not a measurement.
{"material": "amorphous SiO₂/largely crystalline HfO₂ with an oxide layer of 50% B and 50% Pa, at 3.6×10¹⁴ cations/cm²", "family": "thinner and thicker dipole layers between amorphous silica and largely crystalline hafnia", "design": {"dopant": "Pa", "codopant": "B", "share": 50, "cations": 4}, "added_cations_1e14_per_cm2": {"B": 1.81, "Pa": 1.81}, "method": "Learned potentials made this structure. NEP89 quenched the two films, and PET-MAD relaxed them, and then, with every mass set to 25 u, melted the middle of the stack at 5000 K, held it at 3200 K for 4.5 ps, cooled it to 1400 K in 9 ps and then to 100 K, and relaxed it. r²SCAN at 500 eV (PAW, Γ point, dipole correction) then relaxed it for up to 12 steps, towards 0.12 eV/Å. Atoms tagged 0 stayed where the potentials put them, and those tagged 2 moved as one body. The undoped stacks' and crystalline oxides' values were calculated beforehand in the DFT code, with the same PAW files. A threshold shift is the vacuum step of a blank, which is the same stack with a layer of HfO₂, less this stack's. The blank's layer has as many cations as this one. What HSE06 adds to the blank is taken from a blank with eight. No cell was tested for whether bonds still join the silica to the hafnia.", "check_against_measurements": "At this dose the method failed its check. With La, Al and Y, mean shifts from the blank were 0.165 V off, where predicting no shift gives 0.166, though the three came out in the measured order. From the stack with no layer, which wasn't the check's zero, they were 0.05 V off. The measured values were interpolated or scaled from other doses, and the other elements and quantities are unchecked at this one. No measured shift was compared for B. No measured shift was compared for Pa.", "limits": "There is no silicon channel, gate metal or fixed charge, and the layer was put at the interface by hand. The potentials have no explicit long-range electrostatics. PET-MAD's energies favour large dipoles more than r²SCAN's do, so it probably exaggerates differences between layers. The slab's free faces can set its gap. The melt's height is fixed by an assumed volume for each oxide, which the added thickness mostly repeats.", "note": "This is one small glass. Its step scatters from glass to glass by 0.6 to 1.2 V, depending on the layer, so only the mean of many is a prediction. A state's shares are as the DFT code divides it among the atoms, and another division would give other shares.", "zero_of_the_shifts": "The blank only adds HfO₂ to HfO₂, which should shift nothing, yet its vacuum step lies 0.21 ± 0.05 V from that of the stack with no layer, for an unknown cause. So the zero of these shifts is unsure by about that much, and those from the blank were mostly more negative than the measured ones.", "threshold_shift_of_all_cells_V": {"mean": -0.231, "standard_error": 0.065, "cells": 126, "mean_from_the_stack_with_no_layer": -0.014}, "r2SCAN": {"vacuum_step_hafnia_less_silica_eV": -1.288, "slab_gap_eV": 3.028, "highest_filled_state_shares": {"O": 0.92, "Si": 0.0, "Hf": 0.07, "B": 0.0, "Pa": 0.0}, "lowest_empty_state_shares": {"O": 0.13, "Si": 0.0, "Hf": 0.01, "B": 0.0, "Pa": 0.86}, "threshold_shift_V": -0.632, "largest_force_left_eV_per_angstrom": 0.148, "dopants": {"B": {"effective_coordination_number": 2.97, "oxygen_bond_angstrom": 1.366, "share_of_its_oxygens_on_Si": 0.5, "share_of_its_oxygens_on_Hf": 0.67}, "Pa": {"effective_coordination_number": 6.59, "oxygen_bond_angstrom": 2.233, "share_of_its_oxygens_on_Si": 0.15, "share_of_its_oxygens_on_Hf": 0.85}}, "Si_O_Si_bridges": 42, "oxygens_on_one_Si": 12, "O_O_bonds": 0}, "structure_from_the_learned_potentials": {"cell_angstrom": [10.5, 10.5, 28.0], "elements": "O O O O O O O O Si O Si O O O Si O Si O O Si O Si O O Si Si Si O O O Si O O O Si O Si O O O Si O O O O O O O O Si Si Si Si O Si O O O O Si O O Si O Si O Si O O O Si Si Hf O O Hf Hf O O O O Hf O O O O O Hf O Hf O O O O Hf O O Hf O Hf O Hf O O O O O O Hf O O O O Hf Hf Hf O Hf O O Hf O O O Hf O Hf O O O Hf Hf O O Hf O Hf O O O Hf O Hf O B Pa O O O O O Pa B O O O", "tags": "001010101101101100101000000111100101010101101000101000101111001110101011212122221212212111121121211212122211222212112122112122122122112111121211111111111111", "positions_angstrom": [[5.346, 7.885, 5.637], [6.791, 5.822, 6.038], [6.937, 10.288, 10.692], [0.037, 2.566, 6.853], [3.528, 7.33, 13.974], [3.437, 4.273, 8.272], [9.874, 4.593, 9.93], [1.665, 0.792, 5.885], [3.28, 0.976, 13.892], [7.409, 2.16, 10.126], [1.586, 2.216, 6.647], [7.356, 4.758, 10.169], [1.409, 9.797, 10.081], [2.336, 8.826, 7.384], [7.834, 0.691, 9.675], [1.732, 3.705, 9.914], [7.77, 0.373, 6.486], [4.191, 5.452, 6.014], [8.302, 3.256, 12.296], [1.474, 7.513, 7.86], [3.43, 4.136, 12.394], [8.383, 5.905, 6.307], [7.542, 0.557, 8.082], [5.347, 9.317, 7.834], [9.937, 8.491, 6.097], [5.214, 8.133, 8.948], [2.143, 9.734, 6.022], [9.962, 8.467, 14.628], [4.946, 8.936, 12.205], [3.837, 8.565, 9.684], [10.499, 10.095, 10.822], [5.153, 6.782, 8.033], [8.458, 3.424, 8.173], [0.55, 5.016, 12.149], [2.932, 2.97, 9.087], [4.207, 1.589, 12.7], [5.375, 6.476, 6.436], [9.74, 8.863, 11.5], [8.534, 5.994, 7.932], [3.008, 9.903, 13.651], [9.028, 3.075, 6.675], [6.833, 4.166, 18.974], [1.006, 5.32, 14.72], [8.937, 9.77, 6.187], [6.538, 1.944, 16.949], [9.098, 7.178, 5.561], [3.725, 9.862, 5.582], [1.899, 6.135, 7.08], [9.448, 0.435, 9.908], [8.52, 4.809, 9.043], [3.544, 8.563, 12.949], [2.922, 4.879, 6.841], [5.168, 9.394, 6.205], [10.449, 7.977, 7.552], [6.404, 8.952, 11.48], [0.84, 8.941, 5.318], [6.283, 7.952, 10.159], [0.467, 2.521, 11.685], [0.348, 0.321, 12.312], [0.515, 3.977, 10.906], [6.382, 10.398, 5.772], [2.355, 1.893, 8.034], [2.352, 8.459, 10.273], [3.942, 2.441, 10.223], [8.557, 2.655, 13.805], [8.192, 1.866, 5.978], [4.284, 2.91, 11.769], [2.261, 3.598, 6.05], [1.636, 7.267, 9.439], [8.988, 4.465, 5.823], [10.378, 4.963, 13.626], [7.226, 3.412, 11.101], [3.879, 2.418, 22.256], [4.04, 1.11, 15.309], [2.59, 4.171, 22.626], [7.389, 5.385, 14.905], [1.214, 4.17, 21.157], [0.092, 9.42, 20.86], [7.871, 5.913, 20.666], [7.866, 9.415, 20.665], [3.889, 0.724, 18.37], [3.876, 9.418, 22.257], [8.954, 5.749, 13.713], [5.345, 5.919, 20.859], [5.03, 7.668, 22.678], [9.37, 4.307, 18.47], [2.618, 9.418, 20.674], [3.734, 5.358, 13.933], [6.494, 9.349, 17.024], [2.544, 6.129, 18.635], [9.326, 2.314, 16.869], [7.836, 7.667, 22.618], [5.666, 5.59, 14.009], [1.678, 4.213, 18.988], [1.213, 7.671, 21.158], [1.189, 6.056, 17.117], [2.585, 0.668, 22.628], [9.106, 9.591, 13.265], [4.077, 3.523, 17.754], [3.882, 5.918, 22.254], [7.407, 8.74, 12.735], [6.465, 4.17, 21.152], [1.41, 0.653, 19.022], [10.276, 7.671, 22.682], [5.032, 4.169, 22.679], [2.588, 7.671, 22.63], [3.64, 4.242, 15.543], [1.401, 2.324, 17.012], [9.124, 9.418, 22.249], [2.621, 5.922, 20.673], [0.094, 2.42, 20.86], [5.34, 9.42, 20.862], [4.066, 5.83, 17.25], [9.126, 2.419, 22.25], [5.311, 7.638, 17.457], [7.775, 2.355, 18.422], [5.028, 0.669, 22.681], [2.692, 2.388, 18.579], [7.834, 0.671, 22.614], [10.274, 0.669, 22.678], [5.201, 0.516, 16.856], [6.691, 6.204, 16.743], [7.837, 4.171, 22.627], [6.66, 7.63, 19.003], [6.457, 0.67, 21.149], [7.868, 2.427, 20.666], [7.922, 9.491, 18.513], [0.097, 5.921, 20.865], [10.279, 4.168, 22.68], [9.12, 7.618, 18.346], [1.211, 0.67, 21.156], [9.126, 5.917, 22.252], [10.008, 3.399, 14.2], [3.916, 7.693, 18.931], [6.46, 7.67, 21.148], [9.209, 9.709, 16.86], [7.957, 5.818, 18.408], [9.151, 0.705, 18.881], [4.013, 9.111, 16.879], [2.62, 2.416, 20.675], [2.742, 9.399, 18.468], [5.342, 2.42, 20.861], [0.016, 0.713, 17.461], [9.099, 5.765, 16.396], [3.993, 4.49, 16.812], [10.384, 7.847, 16.6], [1.807, 1.713, 13.598], [1.276, 9.538, 16.986], [5.793, 3.444, 11.782], [6.656, 0.599, 19.056], [1.396, 7.772, 19.002], [0.099, 4.138, 16.724], [0.906, 1.591, 12.567], [8.641, 1.036, 13.81], [7.529, 3.439, 14.797], [2.448, 8.113, 11.826]]}, "structure_after_r2SCAN": {"cell_angstrom": [10.5, 10.5, 28.0], "elements": "O O O O O O O O Si O Si O O O Si O Si O O Si O Si O O Si Si Si O O O Si O O O Si O Si O O O Si O O O O O O O O Si Si Si Si O Si O O O O Si O O Si O Si O Si O O O Si Si Hf O O Hf Hf O O O O Hf O O O O O Hf O Hf O O O O Hf O O Hf O Hf O Hf O O O O O O Hf O O O O Hf Hf Hf O Hf O O Hf O O O Hf O Hf O O O Hf Hf O O Hf O Hf O O O Hf O Hf O B Pa O O O O O Pa B O O O", "tags": "001010101101101100101000000111100101010101101000101000101111001110101011212122221212212111121121211212122211222212112122112122122122112111121211111111111111", "positions_angstrom": [[5.346, 7.885, 5.637], [6.791, 5.822, 6.038], [7.002, 10.306, 10.711], [0.037, 2.566, 6.853], [3.729, 7.517, 13.998], [3.437, 4.273, 8.272], [9.872, 4.655, 9.924], [1.665, 0.792, 5.885], [3.11, 1.117, 13.829], [7.417, 2.167, 10.098], [1.586, 2.216, 6.647], [7.311, 4.765, 10.116], [1.396, 9.768, 10.154], [2.336, 8.826, 7.384], [7.859, 0.705, 9.657], [1.727, 3.676, 9.909], [7.77, 0.373, 6.486], [4.191, 5.452, 6.014], [8.3, 3.359, 12.212], [1.474, 7.513, 7.86], [3.476, 4.253, 12.218], [8.383, 5.905, 6.307], [7.542, 0.557, 8.082], [5.347, 9.317, 7.834], [9.937, 8.491, 6.097], [5.214, 8.133, 8.948], [2.143, 9.734, 6.022], [9.748, 8.601, 14.548], [4.884, 9.176, 12.134], [3.819, 8.54, 9.668], [10.448, 10.074, 10.81], [5.153, 6.782, 8.033], [8.458, 3.424, 8.173], [0.646, 5.005, 12.122], [2.932, 2.97, 9.087], [4.056, 1.646, 12.626], [5.375, 6.476, 6.436], [9.624, 8.889, 11.485], [8.534, 5.994, 7.932], [2.9, 10.019, 13.625], [9.028, 3.075, 6.675], [6.372, 4.542, 18.694], [0.899, 5.263, 14.752], [8.937, 9.77, 6.187], [6.247, 2.377, 16.694], [9.098, 7.178, 5.561], [3.725, 9.862, 5.582], [1.899, 6.135, 7.08], [9.471, 0.438, 9.844], [8.52, 4.809, 9.043], [3.547, 8.722, 12.942], [2.922, 4.879, 6.841], [5.168, 9.394, 6.205], [10.449, 7.977, 7.552], [6.359, 9.012, 11.473], [0.84, 8.941, 5.318], [6.254, 7.982, 10.184], [0.303, 2.531, 11.581], [0.212, 0.36, 12.288], [0.502, 3.992, 10.867], [6.382, 10.398, 5.772], [2.355, 1.893, 8.034], [2.352, 8.434, 10.294], [3.981, 2.435, 10.165], [8.43, 2.809, 13.747], [8.192, 1.866, 5.978], [4.265, 2.941, 11.7], [2.261, 3.598, 6.05], [1.619, 7.264, 9.446], [8.988, 4.465, 5.823], [10.383, 4.969, 13.545], [7.199, 3.426, 11.048], [3.45, 2.758, 21.964], [3.778, 1.425, 15.244], [2.161, 4.511, 22.334], [7.364, 5.709, 14.622], [0.784, 4.51, 20.864], [-0.338, 9.76, 20.567], [7.442, 6.253, 20.373], [7.436, 9.755, 20.372], [3.533, 1.075, 18.197], [3.446, 9.758, 21.964], [9.028, 5.856, 13.554], [4.915, 6.259, 20.566], [4.6, 8.008, 22.385], [8.874, 4.555, 18.238], [2.188, 9.758, 20.381], [4.049, 5.583, 13.595], [6.214, 9.681, 16.719], [2.24, 6.448, 18.349], [9.025, 2.633, 16.645], [7.406, 8.007, 22.325], [5.906, 5.921, 13.338], [1.227, 4.53, 18.657], [0.783, 8.011, 20.865], [0.896, 6.408, 16.876], [2.155, 1.008, 22.335], [8.95, 9.729, 13.201], [3.672, 3.904, 17.474], [3.452, 6.258, 21.962], [7.291, 8.756, 12.771], [6.035, 4.51, 20.859], [1.027, 1.003, 18.766], [9.847, 8.011, 22.389], [4.602, 4.509, 22.386], [2.158, 8.011, 22.337], [4.212, 4.59, 15.251], [1.074, 2.613, 16.752], [8.695, 9.758, 21.956], [2.192, 6.262, 20.38], [-0.336, 2.76, 20.568], [4.911, 9.76, 20.569], [3.771, 6.176, 16.954], [8.697, 2.759, 21.957], [4.965, 7.982, 17.109], [7.472, 2.762, 18.158], [4.598, 1.009, 22.388], [2.348, 2.711, 18.304], [7.405, 1.011, 22.321], [9.845, 1.009, 22.385], [4.988, 0.873, 16.776], [6.406, 6.57, 16.375], [7.408, 4.512, 22.334], [6.232, 7.944, 18.699], [6.028, 1.01, 20.856], [7.438, 2.767, 20.373], [7.561, 9.82, 18.253], [-0.333, 6.261, 20.572], [9.849, 4.508, 22.387], [8.712, 7.955, 18.204], [0.781, 1.01, 20.863], [8.696, 6.257, 21.959], [9.912, 3.453, 14.13], [3.54, 8.024, 18.611], [6.031, 8.01, 20.855], [8.913, 9.987, 16.67], [7.539, 6.151, 18.13], [8.754, 1.04, 18.625], [3.723, 9.514, 16.658], [2.19, 2.756, 20.382], [2.418, 9.764, 18.204], [4.912, 2.76, 20.568], [-0.34, 1.033, 17.216], [8.866, 6.128, 16.256], [3.944, 4.849, 16.541], [10.105, 8.153, 16.575], [1.648, 1.822, 13.496], [0.969, 9.894, 16.745], [5.802, 3.364, 11.789], [6.22, 0.909, 18.733], [1.022, 8.102, 18.693], [-0.181, 4.428, 16.597], [0.754, 1.642, 12.487], [8.457, 1.187, 13.796], [7.432, 3.76, 14.634], [2.499, 8.082, 11.855]]}, "run_times": ["melt and quench of 2 cells with the learned potential PET-MAD, 64 runs (156 atoms): 2,902 to 4,770 s each on 4 vCPUs (AMD EPYC).", "r²SCAN relaxation, 127 runs (156 atoms): 248 to 3,036 s each on 16 vCPUs (AMD EPYC, Intel Xeon).", "HSE06 single point, 4 runs (156 atoms): 382 to 562 s each on 16 vCPUs (AMD EPYC)."]}